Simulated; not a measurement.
{"formula": "YPd2AgGa2", "space_group": "P-3m1", "property": "electric field gradients and quadrupole couplings", "method": {"name": "r²SCAN", "program": "our DFT code", "known_error": "In our tests on 74 crystals, 83 quadrupole couplings of various elements lay typically 10% from the measured ones, and within 25% four times in five, though small ones can be far off."}, "notes": ["The gradients are for atoms at rest. Vzz is the tensor's principal value of largest size. A coupling is the size of eQVzz/h, for the isotope's tabulated quadrupole moment Q (Stone, IAEA, INDC(NDS)-0833, 2021).", "The gradient at Pd is what is left of large parts that cancel. In our repeats of gradients over 0.3 × 10²¹ V/m² that passed our other checks, our DFT code's and VASP's sizes differed by over a quarter at 3 of 36 sites of Pd and 12 of 55 of Pt."], "caution": "Some of these results are doubtful; see the notes after them.", "values": {"sites": {"Y": {"Vzz_1e21_V_per_m2": -3.08, "asymmetry": 0.0}, "Pd": {"Vzz_1e21_V_per_m2": 5.37, "asymmetry": 0.0, "isotope": "105Pd", "quadrupole_coupling_size_MHz": 85.6, "highest_NQR_line_MHz": 25.7}, "Ag": {"Vzz_1e21_V_per_m2": 3.26, "asymmetry": 0.0}, "Ga": {"Vzz_1e21_V_per_m2": 7.82, "asymmetry": 0.0, "Vzz_axis": "along c (towards a neighbouring Pd)", "isotope": "69Ga", "quadrupole_coupling_size_MHz": 32.3, "highest_NQR_line_MHz": 16.2}}}, "structure": {"cell": {"a": 4.396, "c": 6.41}, "sites": [["Y", "1a", 0, 0, 0], ["Pd", "2d", "1/3", "2/3", 0.2895], ["Ag", "1b", 0, 0, 0.5], ["Ga", "2d", "1/3", "2/3", 0.7086]], "relaxed_in": "r²SCAN", "starting_structure": "a calculated one from the Alexandria database"}, "ground_state": {"method": "r²SCAN", "program": "our DFT code", "energy_above_hull_meV_per_atom": 52, "magnetic_order": "none"}, "notes_on_the_results": {"notes": ["By Löwdin's projections, Ga's p orbital along the axis of Vzz holds 0.71 electrons, and the two across it 0.86 each on average. These counts move charge from anions to cations, so they compare only between sites with like neighbours, and to about 0.03 electron. In our tests an imbalance of under 0.2 electron followed the gradient poorly.", "At Y, Pd and Ag, a coarser mesh of k-points may change the gradient by up to a quarter, or by 0.04 × 10²¹ V/m² where it is small."]}, "run_times": {"this_property": ["Our DFT code, r²SCAN single point with electric field gradients (6 atoms, 4,500 k-points): 15 s on 16 vCPUs (AMD EPYC).", "Our DFT code, r²SCAN single point with electric field gradients (6 atoms, 2,250 k-points): 28 s on 4 vCPUs (AMD EPYC).", "Our DFT code, r²SCAN single point (6 atoms, 972 k-points): 18 s on 4 vCPUs (AMD EPYC).", "Together these used 7.1 vCPU-minutes."]}}